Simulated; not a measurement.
{"material": "amorphous SiO₂/largely crystalline HfO₂ with an oxide layer of 75% V and 25% Ta", "family": "dipole layers between amorphous silica and largely crystalline hafnia", "design": {"dopant": "Ta", "codopant": "V", "share": 75}, "added_cations_1e14_per_cm2": {"Ta": 1.81, "V": 5.44}, "method": "Learned potentials made this structure. NEP89 quenched the two films, and PET-MAD relaxed them, and then, with every mass set to 25 u, melted the middle of the stack at 5000 K, held it at 3200 K for 4.5 ps, cooled it to 1400 K in 9 ps and then to 100 K, and relaxed it. r²SCAN at 500 eV (PAW, Γ point, dipole correction) then relaxed it for up to 12 steps, towards 0.12 eV/Å. Atoms tagged 0 stayed where the potentials put them, and those tagged 2 moved as one body. The undoped stacks' and crystalline oxides' values were calculated beforehand in the DFT code, with the same PAW files. A threshold shift is the vacuum step of a blank, which is the same stack with a layer of HfO₂, less this stack's.", "check_against_measurements": "This method missed its check: for six elements, differences between mean shifts were 0.32 V off, where 0.25 was allowed and predicting no change gives 0.44. That supports a large change's direction, and not its size. The other quantities are unchecked. No measured shift was compared for V.", "limits": "There is no silicon channel, gate metal or fixed charge, and the layer was put at the interface by hand. The potentials have no explicit long-range electrostatics. PET-MAD's energies favour large dipoles more than r²SCAN's do, so it probably exaggerates differences between layers. The slab's free faces can set its gap. The melt's height is fixed by an assumed volume for each oxide, which the added thickness mostly repeats.", "note": "This is one small glass. Its step scatters from glass to glass by 0.6 to 1.2 V, depending on the layer, so only the mean of many is a prediction. A state's shares are as the DFT code divides it among the atoms, and another division would give other shares.", "zero_of_the_shifts": "The blank only adds HfO₂ to HfO₂, which should shift nothing, yet its vacuum step lies 0.26 ± 0.05 V from that of the stack with no layer, for an unknown cause. So the zero of these shifts is unsure by about that much, and those from the blank were mostly more negative than the measured ones.", "threshold_shift_of_all_cells_V": {"mean": -0.383, "standard_error": 0.068, "cells": 124, "mean_from_the_stack_with_no_layer": -0.123}, "r2SCAN": {"vacuum_step_hafnia_less_silica_eV": -0.286, "slab_gap_eV": 0.494, "highest_filled_state_shares": {"Si": 0.0, "O": 0.94, "Hf": 0.06, "V": 0.0, "Ta": 0.0}, "lowest_empty_state_shares": {"Si": 0.01, "O": 0.25, "Hf": 0.0, "V": 0.72, "Ta": 0.01}, "threshold_shift_V": -0.962, "largest_force_left_eV_per_angstrom": 0.103, "dopants": {"Ta": {"effective_coordination_number": 5.33, "oxygen_bond_angstrom": 1.941, "share_of_its_oxygens_on_Si": 0.73, "share_of_its_oxygens_on_Hf": 0.0}, "V": {"effective_coordination_number": 3.97, "oxygen_bond_angstrom": 1.719, "share_of_its_oxygens_on_Si": 0.3, "share_of_its_oxygens_on_Hf": 0.48}}, "Si_O_Si_bridges": 40, "oxygens_on_one_Si": 16, "O_O_bonds": 0}, "structure_from_the_learned_potentials": {"cell_angstrom": [10.5, 10.5, 30.0], "elements": "Si O O O O O O Si O Si O O Si O Si Si O O O O O O O Si O Si Si Si O Si O O Si O Si O O O Si Si O O O O O O Si Si O O O O O O Si Si O O O O O Si Si O O O O Si O Si O Si Hf O O Hf O O Hf Hf Hf O O Hf O O Hf O O O O O O Hf Hf O O Hf O O O O O O O O Hf O O Hf O O Hf Hf O O Hf O O O O O O Hf O Hf O O O Hf O O O Hf Hf Hf Hf O O O O O Hf Hf O O O V O O V O O O Ta O V O O O O O O O V V O O Ta O V O", "tags": "1110101010101110100110010101011000111110100101100001110011010011010000012111122211122211212122121112111211122212212212112221211112122121212122221111111111111111111111111111", "positions_angstrom": [[6.634, 2.744, 10.914], [4.545, 0.295, 11.516], [2.126, 6.086, 11.798], [4.388, 4.452, 6.218], [0.72, 9.619, 12.03], [7.135, 4.186, 6.151], [1.024, 3.18, 12.619], [8.097, 5.47, 6.526], [8.338, 10.22, 12.155], [2.338, 1.19, 5.962], [6.579, 1.445, 9.917], [5.652, 2.505, 7.595], [5.642, 7.313, 9.759], [7.059, 6.54, 10.002], [8.751, 4.067, 15.579], [0.326, 8.301, 8.587], [9.553, 0.04, 16.871], [5.387, 7.601, 8.195], [7.51, 8.94, 7.129], [5.944, 9.19, 13.086], [7.641, 0.32, 14.395], [2.685, 3.723, 7.93], [7.8, 0.941, 7.719], [0.256, 3.106, 11.074], [9.202, 10.196, 5.573], [7.479, 9.576, 13.362], [0.176, 9.542, 5.905], [0.527, 5.85, 11.939], [9.549, 5.746, 5.825], [4.049, 1.793, 11.16], [10.282, 7.238, 11.742], [5.148, 8.707, 5.934], [6.307, 1.23, 8.367], [0.181, 9.492, 7.519], [0.824, 10.113, 13.573], [5.052, 3.07, 11.067], [9.633, 8.636, 9.697], [4.415, 6.455, 10.418], [7.343, 5.142, 9.248], [5.132, 10.328, 6.19], [8.779, 2.958, 14.407], [1.743, 5.409, 5.99], [5.978, 4.854, 8.432], [0.021, 4.714, 10.896], [0.517, 6.892, 7.797], [3.369, 1.736, 9.699], [3.639, 6.662, 11.822], [0.481, 6.482, 6.223], [0.49, 7.967, 5.437], [2.345, 2.781, 5.504], [3.814, 0.568, 5.644], [5.727, 8.731, 10.515], [1.458, 8.35, 9.8], [9.534, 2.171, 11.452], [2.765, 4.144, 6.36], [6.256, 7.944, 6.865], [7.545, 3.934, 10.296], [3.704, 8.263, 12.151], [8.501, 5.274, 8.102], [7.093, 2.324, 12.372], [6.557, 0.323, 5.527], [7.849, 10.387, 6.458], [4.947, 9.275, 11.816], [9.031, 7.736, 16.649], [1.267, 0.123, 5.332], [1.037, 2.62, 9.741], [5.297, 0.058, 7.816], [2.272, 2.344, 8.675], [1.971, 1.234, 7.546], [5.749, 4.013, 7.041], [7.004, 6.656, 6.246], [0.237, 8.557, 10.929], [10.056, 2.205, 24.232], [1.096, 4.801, 18.764], [9.856, 3.656, 20.972], [0.242, 5.309, 20.538], [1.929, 0.572, 21.055], [3.658, 3.954, 24.659], [2.215, 7.453, 23.137], [4.806, 5.702, 24.225], [3.353, 4.29, 19.196], [2.269, 4.924, 14.458], [10.275, 7.576, 20.093], [10.054, 5.705, 24.241], [6.056, 5.703, 22.64], [6.098, 0.452, 24.606], [0.485, 2.129, 20.452], [7.77, 9.367, 19.018], [8.906, 7.456, 24.668], [3.212, 2.125, 12.509], [8.909, 0.461, 24.667], [4.914, 0.238, 20.491], [8.907, 3.953, 24.662], [4.804, 9.2, 24.231], [0.904, 9.22, 20.507], [0.805, 9.198, 22.656], [7.185, 2.265, 18.898], [8.566, 0.81, 18.51], [6.499, 7.21, 15.694], [0.849, 3.956, 24.605], [7.432, 7.592, 20.948], [7.071, 6.501, 18.136], [3.901, 5.948, 20.395], [3.333, 9.201, 22.843], [2.562, 9.296, 19.352], [1.86, 2.062, 18.909], [1.058, 3.309, 17.431], [8.585, 2.206, 22.843], [0.849, 0.455, 24.605], [7.471, 7.455, 23.134], [10.052, 0.251, 19.99], [3.657, 7.453, 24.658], [10.056, 9.204, 24.242], [8.463, 7.44, 19.25], [8.584, 9.207, 22.856], [3.33, 5.703, 22.842], [5.222, 6.83, 17.462], [0.812, 2.204, 22.65], [1.965, 3.962, 20.948], [7.379, 0.533, 21.017], [0.804, 5.708, 22.654], [3.336, 2.202, 22.849], [6.098, 3.96, 24.606], [6.078, 2.129, 20.594], [3.658, 0.451, 24.662], [6.357, 9.306, 20.535], [10.408, 4.15, 15.852], [4.412, 5.814, 13.0], [5.048, 8.093, 19.427], [7.472, 0.456, 23.139], [8.943, 5.457, 19.418], [8.583, 5.706, 22.852], [6.097, 7.449, 24.601], [7.266, 4.419, 18.813], [7.469, 3.956, 23.134], [3.304, 0.702, 19.426], [4.804, 2.203, 24.238], [8.215, 8.204, 13.924], [6.058, 2.209, 22.655], [6.94, 3.921, 20.827], [0.848, 7.455, 24.615], [6.059, 9.199, 22.648], [2.22, 3.953, 23.133], [2.221, 0.452, 23.135], [7.935, 3.936, 16.918], [2.344, 0.02, 13.953], [0.064, 5.34, 13.437], [4.0, 4.974, 14.499], [5.018, 8.834, 16.815], [4.269, 2.632, 19.87], [10.259, 9.081, 16.37], [10.394, 0.9, 13.738], [4.158, 0.747, 17.628], [8.374, 5.507, 14.866], [8.644, 1.465, 13.12], [4.72, 0.709, 15.041], [8.044, 7.146, 15.277], [0.386, 9.01, 14.702], [2.935, 3.813, 17.32], [4.44, 3.36, 14.574], [9.932, 2.36, 18.476], [2.101, 7.523, 21.024], [1.802, 2.483, 15.234], [4.453, 5.845, 15.833], [0.86, 3.941, 14.161], [3.434, 7.406, 19.733], [3.193, 6.771, 18.172], [6.815, 0.407, 17.102], [3.266, 1.643, 14.33], [5.269, 4.877, 18.444], [5.296, 10.494, 16.61], [0.87, 8.716, 17.437]]}, "structure_after_r2SCAN": {"cell_angstrom": [10.5, 10.5, 30.0], "elements": "Si O O O O O O Si O Si O O Si O Si Si O O O O O O O Si O Si Si Si O Si O O Si O Si O O O Si Si O O O O O O Si Si O O O O O O Si Si O O O O O Si Si O O O O Si O Si O Si Hf O O Hf O O Hf Hf Hf O O Hf O O Hf O O O O O O Hf Hf O O Hf O O O O O O O O Hf O O Hf O O Hf Hf O O Hf O O O O O O Hf O Hf O O O Hf O O O Hf Hf Hf Hf O O O O O Hf Hf O O O V O O V O O O Ta O V O O O O O O O V V O O Ta O V O", "tags": "1110101010101110100110010101011000111110100101100001110011010011010000012111122211122211212122121112111211122212212212112221211112122121212122221111111111111111111111111111", "positions_angstrom": [[6.685, 2.737, 10.895], [4.61, 0.323, 11.494], [2.199, 6.11, 11.792], [4.388, 4.452, 6.218], [0.766, 9.666, 12.033], [7.135, 4.186, 6.151], [1.145, 3.239, 12.582], [8.097, 5.47, 6.526], [8.389, 10.258, 12.074], [2.338, 1.19, 5.962], [6.617, 1.433, 9.909], [5.652, 2.505, 7.595], [5.671, 7.326, 9.75], [7.077, 6.54, 9.997], [8.807, 4.069, 15.507], [0.326, 8.301, 8.587], [9.588, 0.126, 16.793], [5.387, 7.601, 8.195], [7.51, 8.94, 7.129], [6.028, 9.17, 13.025], [7.746, 0.216, 14.368], [2.685, 3.723, 7.93], [7.8, 0.941, 7.719], [0.302, 3.15, 11.088], [9.202, 10.196, 5.573], [7.575, 9.537, 13.268], [0.176, 9.542, 5.905], [0.603, 5.887, 11.929], [9.549, 5.746, 5.825], [4.114, 1.814, 11.109], [10.366, 7.279, 11.759], [5.148, 8.707, 5.934], [6.307, 1.23, 8.367], [0.181, 9.492, 7.519], [0.911, 10.198, 13.568], [5.11, 3.095, 10.982], [9.652, 8.635, 9.714], [4.445, 6.475, 10.399], [7.348, 5.14, 9.246], [5.132, 10.328, 6.19], [8.638, 2.883, 14.453], [1.743, 5.409, 5.99], [5.978, 4.854, 8.432], [0.076, 4.759, 10.888], [0.517, 6.892, 7.797], [3.392, 1.735, 9.674], [3.694, 6.706, 11.807], [0.481, 6.482, 6.223], [0.49, 7.967, 5.437], [2.345, 2.781, 5.504], [3.814, 0.568, 5.644], [5.766, 8.754, 10.477], [1.48, 8.391, 9.779], [9.567, 2.251, 11.495], [2.765, 4.144, 6.36], [6.256, 7.944, 6.865], [7.59, 3.931, 10.28], [3.745, 8.307, 12.12], [8.501, 5.274, 8.102], [7.104, 2.298, 12.358], [6.557, 0.323, 5.527], [7.849, 10.387, 6.458], [5.005, 9.3, 11.786], [9.172, 7.777, 16.47], [1.267, 0.123, 5.332], [1.058, 2.629, 9.752], [5.297, 0.058, 7.816], [2.272, 2.344, 8.675], [1.971, 1.234, 7.546], [5.749, 4.013, 7.041], [7.004, 6.656, 6.246], [0.28, 8.6, 10.929], [10.304, 2.297, 24.136], [1.28, 4.904, 18.663], [10.082, 3.75, 20.888], [0.462, 5.409, 20.473], [2.182, 0.664, 20.944], [3.906, 4.046, 24.562], [2.463, 7.544, 23.04], [5.054, 5.794, 24.128], [3.562, 4.361, 19.07], [2.401, 5.021, 14.51], [10.484, 7.652, 20.12], [10.302, 5.796, 24.144], [6.304, 5.795, 22.544], [6.346, 0.544, 24.51], [0.731, 2.233, 20.403], [7.989, 9.438, 18.927], [9.154, 7.547, 24.571], [3.316, 2.185, 12.466], [9.157, 0.553, 24.57], [5.159, 0.326, 20.304], [9.155, 4.045, 24.566], [5.053, 9.292, 24.134], [1.144, 9.307, 20.395], [1.053, 9.29, 22.559], [7.405, 2.389, 18.849], [8.749, 0.911, 18.548], [6.669, 7.254, 15.609], [1.097, 4.048, 24.509], [7.657, 7.683, 20.861], [7.288, 6.622, 18.091], [4.1, 6.01, 20.286], [3.581, 9.293, 22.746], [2.803, 9.385, 19.241], [2.08, 2.197, 18.824], [1.217, 3.405, 17.373], [8.833, 2.298, 22.747], [1.097, 0.546, 24.509], [7.719, 7.546, 23.037], [10.282, 0.344, 19.946], [3.906, 7.544, 24.561], [10.304, 9.296, 24.146], [8.711, 7.533, 19.207], [8.832, 9.298, 22.76], [3.578, 5.795, 22.745], [5.453, 6.93, 17.42], [1.06, 2.295, 22.553], [2.183, 4.048, 20.836], [7.617, 0.628, 20.886], [1.052, 5.799, 22.557], [3.584, 2.293, 22.752], [6.347, 4.051, 24.509], [6.279, 2.22, 20.514], [3.906, 0.542, 24.565], [6.581, 9.391, 20.44], [10.49, 4.085, 15.684], [4.511, 5.884, 12.972], [5.277, 8.147, 19.345], [7.72, 0.548, 23.042], [9.168, 5.557, 19.35], [8.831, 5.798, 22.756], [6.346, 7.541, 24.505], [7.464, 4.549, 18.788], [7.717, 4.048, 23.037], [3.517, 0.802, 19.3], [5.052, 2.295, 24.141], [8.345, 8.154, 13.735], [6.306, 2.301, 22.558], [7.135, 4.023, 20.753], [1.096, 7.547, 24.518], [6.307, 9.291, 22.552], [2.468, 4.044, 23.036], [2.469, 0.544, 23.038], [8.122, 4.052, 16.91], [2.443, 0.118, 13.9], [0.209, 5.363, 13.433], [4.151, 5.043, 14.474], [5.229, 8.928, 16.727], [4.491, 2.712, 19.739], [10.339, 9.18, 16.382], [10.455, 0.972, 13.723], [4.179, 0.82, 17.402], [8.468, 5.485, 14.745], [8.672, 1.467, 13.124], [4.937, 0.735, 14.856], [8.198, 7.149, 15.134], [0.552, 9.118, 14.744], [3.105, 3.882, 17.198], [4.573, 3.423, 14.518], [10.148, 2.413, 18.39], [2.343, 7.619, 20.918], [1.952, 2.568, 15.124], [4.646, 5.892, 15.781], [1.059, 3.985, 14.148], [3.648, 7.475, 19.634], [3.398, 6.87, 18.063], [6.892, 0.554, 17.11], [3.453, 1.684, 14.267], [5.464, 4.985, 18.343], [5.442, 10.589, 16.503], [0.818, 8.834, 17.607]]}, "run_times": ["melt and quench of 2 cells with the learned potential PET-MAD, 64 runs (172 atoms): 4,335 to 5,712 s each on 4 vCPUs (AMD EPYC).", "r²SCAN relaxation, 128 runs (172 atoms): 114 to 1,247 s each on 16 vCPUs (AMD EPYC, Intel Xeon).", "HSE06 single point, 4 runs (172 atoms): 740 to 2,369 s each on 16 vCPUs (AMD EPYC, Intel Xeon)."]}